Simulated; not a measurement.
{"material": "amorphous SiO₂/largely crystalline HfO₂ with an oxide layer of 75% Pm and 25% Sn", "family": "dipole layers between amorphous silica and largely crystalline hafnia", "design": {"dopant": "Sn", "codopant": "Pm", "share": 75}, "added_cations_1e14_per_cm2": {"Pm": 5.44, "Sn": 1.81}, "method": "Learned potentials made this structure. NEP89 quenched the two films, and PET-MAD relaxed them, and then, with every mass set to 25 u, melted the middle of the stack at 5000 K, held it at 3200 K for 4.5 ps, cooled it to 1400 K in 9 ps and then to 100 K, and relaxed it. r²SCAN in our DFT code at 500 eV (PAW, Γ point, dipole correction) then relaxed it for up to 12 steps, towards 0.12 eV/Å. Atoms tagged 0 stayed where the potentials put them, and those tagged 2 moved as one body. The undoped stacks' and crystalline oxides' values were calculated beforehand in our DFT code, with the same PAW files. A threshold shift is the vacuum step of a blank, which is the same stack with a layer of HfO₂, less this stack's. The learned potential is poor for open 4f shells, so it melted La in place of Pm, and only the DFT relaxation tells the two apart. There Pm is trivalent, with its 4f electrons held in the core, so their levels are left out of the gap.", "check_against_measurements": "This method missed its check: for six elements, differences between mean shifts were 0.32 V off, where 0.25 was allowed and predicting no change gives 0.44. That supports a large change's direction, and not its size. The other quantities are unchecked. No measured shift was compared for Pm. No measured shift was compared for Sn.", "limits": "There is no silicon channel, gate metal or fixed charge, and the layer was put at the interface by hand. The potentials have no explicit long-range electrostatics. PET-MAD's energies favour large dipoles more than r²SCAN's do, so it probably exaggerates differences between layers. The slab's free faces can set its gap. The melt's height is fixed by an assumed volume for each oxide, which the added thickness mostly repeats.", "note": "This is one small glass. Its step scatters from glass to glass by 0.6 to 1.2 V, depending on the layer, so only the mean of many is a prediction. A state's shares are as our DFT code divides it among the atoms, and another division would give other shares.", "caution": "Some of these results are doubtful; see the notes after them.", "zero_of_the_shifts": "The blank only adds HfO₂ to HfO₂, which should shift nothing, yet its vacuum step lies 0.26 ± 0.05 V from that of the stack with no layer, for an unknown cause. So the zero of these shifts is unsure by about that much, and those from the blank were mostly more negative than the measured ones.", "threshold_shift_of_all_cells_V": {"mean": -0.425, "standard_error": 0.08, "cells": 123, "mean_from_the_stack_with_no_layer": -0.168}, "r2SCAN": {"vacuum_step_hafnia_less_silica_eV": -0.543, "slab_gap_eV": 3.529, "highest_filled_state_shares": {"Si": 0.0, "O": 0.94, "Hf": 0.05, "Pm": 0.01, "Sn": 0.0}, "lowest_empty_state_shares": {"Si": 0.06, "O": 0.59, "Hf": 0.04, "Pm": 0.08, "Sn": 0.23}, "threshold_shift_V": -1.073, "largest_force_left_eV_per_angstrom": 0.072, "dopants": {"Pm": {"effective_coordination_number": 5.33, "oxygen_bond_angstrom": 2.366, "share_of_its_oxygens_on_Si": 0.37, "share_of_its_oxygens_on_Hf": 0.59}, "Sn": {"effective_coordination_number": 4.89, "oxygen_bond_angstrom": 2.04, "share_of_its_oxygens_on_Si": 0.5, "share_of_its_oxygens_on_Hf": 0.3}}, "Si_O_Si_bridges": 43, "oxygens_on_one_Si": 10, "O_O_bonds": 0}, "structure_from_the_learned_potentials": {"cell_angstrom": [10.5, 10.5, 29.0], "elements": "Si O Si O O O O O O Si O O O O Si Si O Si O Si O O O O Si O Si Si O O Si O O Si Si Si O O O Si O Si O O O Si Si Si Si O O O O O O O O O O O Si Si O O Si O O Si O O O O Hf O O O O O O O O O O O Hf Hf Hf O Hf O O O O O Hf Hf O O Hf O Hf O O O Hf O O O O Hf Hf O O Hf O O O O Hf Hf O O Hf Hf O O Hf O O Hf O O O Hf Hf O O O Hf O Hf O Hf O O O Pm O O Pm Sn Pm Pm O O O O Pm O Pm O O O O Sn", "tags": "111010101100101011100001100001100000100110101101111001101110001000011100111121222112111212221112212122221211222122212111211211122111122112212222111111111111111111111", "positions_angstrom": [[4.081, 9.793, 11.467], [10.307, 1.077, 10.264], [2.024, 8.144, 13.165], [9.895, 1.526, 6.061], [8.276, 7.204, 14.497], [2.95, 8.216, 5.338], [9.781, 2.489, 15.305], [3.954, 6.67, 8.763], [8.213, 0.757, 16.669], [9.826, 1.425, 11.811], [7.539, 0.433, 5.292], [5.524, 9.154, 5.263], [0.976, 9.171, 13.782], [8.316, 4.594, 7.704], [6.786, 8.891, 10.642], [4.426, 3.384, 8.586], [3.113, 3.179, 12.544], [7.229, 4.532, 8.848], [1.941, 2.475, 10.306], [0.412, 2.685, 6.603], [1.203, 8.597, 7.25], [1.874, 0.763, 8.228], [1.94, 2.366, 6.187], [7.427, 5.942, 9.634], [8.176, 6.281, 11.019], [10.326, 4.081, 6.039], [7.068, 9.426, 5.734], [8.041, 10.284, 8.333], [0.317, 2.795, 8.232], [3.614, 9.003, 10.119], [3.332, 2.412, 11.17], [9.375, 7.399, 7.284], [2.1, 6.208, 6.833], [9.219, 7.242, 5.666], [4.06, 9.236, 5.993], [2.875, 1.327, 7.038], [9.312, 3.018, 11.871], [3.12, 4.274, 8.258], [8.546, 5.795, 5.341], [7.279, 8.374, 15.12], [3.337, 9.066, 12.72], [1.636, 7.568, 6.06], [7.682, 7.777, 11.432], [5.764, 4.244, 8.233], [7.622, 3.397, 9.92], [7.767, 3.447, 11.519], [8.265, 1.59, 6.169], [4.428, 8.189, 8.963], [0.646, 6.913, 10.498], [4.468, 3.031, 10.165], [5.932, 8.127, 9.522], [0.289, 7.352, 5.134], [3.415, 0.221, 5.994], [1.478, 7.303, 11.855], [0.083, 8.153, 9.613], [9.588, 9.929, 7.997], [7.459, 9.809, 14.351], [6.601, 2.58, 12.159], [7.673, 10.018, 9.88], [7.849, 1.303, 7.748], [10.303, 8.498, 8.047], [2.657, 5.803, 8.307], [1.533, 6.002, 9.491], [7.112, 9.356, 7.366], [8.732, 4.411, 6.16], [4.313, 8.902, 7.544], [8.168, 8.371, 5.132], [0.968, 1.717, 9.267], [3.685, 0.828, 11.378], [9.794, 6.138, 11.012], [4.19, 2.051, 7.684], [7.878, 3.098, 5.668], [4.455, 9.868, 18.6], [8.003, 4.876, 16.242], [0.841, 5.932, 20.231], [4.068, 8.229, 19.7], [0.859, 4.214, 23.867], [4.34, 0.534, 20.256], [4.36, 4.214, 23.867], [0.86, 9.463, 23.868], [9.612, 1.805, 21.858], [4.419, 2.972, 19.659], [4.908, 0.663, 14.024], [7.86, 9.462, 23.867], [7.739, 10.01, 18.153], [8.06, 2.709, 16.35], [5.885, 7.065, 19.77], [4.361, 9.462, 23.867], [2.602, 6.815, 19.64], [6.111, 9.78, 22.047], [6.108, 1.807, 21.858], [9.611, 9.779, 22.047], [8.589, 0.607, 12.502], [5.931, 0.694, 18.159], [0.742, 3.04, 16.841], [2.609, 8.312, 23.438], [4.357, 7.022, 23.805], [7.885, 6.256, 20.158], [9.611, 3.063, 23.44], [0.934, 3.136, 20.049], [4.361, 5.648, 22.337], [7.862, 4.213, 23.868], [7.863, 7.021, 23.808], [4.362, 1.773, 23.814], [9.862, 7.3, 19.786], [2.61, 4.532, 22.049], [3.964, 9.049, 16.65], [9.374, 9.12, 18.972], [9.611, 4.527, 22.045], [6.111, 3.062, 23.441], [9.611, 8.312, 23.438], [7.922, 0.737, 19.963], [0.86, 7.021, 23.811], [4.362, 0.4, 22.342], [2.604, 7.058, 21.854], [4.315, 5.742, 20.182], [0.861, 1.772, 23.813], [2.665, 0.349, 18.234], [7.945, 4.875, 18.49], [0.78, 9.982, 18.354], [2.612, 1.81, 21.859], [6.941, 2.658, 14.736], [9.77, 2.224, 19.747], [2.61, 3.064, 23.442], [0.828, 0.569, 20.231], [3.02, 6.448, 17.653], [2.571, 1.975, 19.698], [6.112, 4.53, 22.049], [6.111, 7.056, 21.855], [6.255, 2.095, 19.679], [0.016, 1.313, 17.952], [2.427, 3.1, 17.914], [7.934, 3.401, 20.005], [7.862, 0.398, 22.34], [0.86, 5.649, 22.338], [1.811, 1.991, 15.386], [7.671, 5.059, 12.042], [7.86, 1.771, 23.81], [0.862, 0.4, 22.341], [5.804, 7.656, 15.002], [7.863, 5.647, 22.338], [9.614, 7.055, 21.856], [6.11, 8.313, 23.437], [2.612, 9.784, 22.05], [6.329, 8.774, 18.872], [7.889, 8.583, 16.608], [6.654, 5.282, 14.495], [0.782, 4.747, 15.74], [0.534, 1.358, 12.869], [10.097, 6.808, 16.027], [3.952, 7.18, 15.925], [3.097, 0.128, 15.002], [9.883, 0.103, 14.856], [9.483, 6.286, 18.129], [2.575, 7.213, 14.398], [0.484, 9.231, 16.515], [6.186, 5.908, 18.195], [1.149, 3.473, 13.655], [9.446, 3.487, 17.936], [4.379, 4.33, 17.744], [1.21, 8.255, 19.347], [6.628, 3.238, 17.871], [4.604, 5.332, 15.554], [5.73, 9.652, 11.638], [6.733, 1.049, 13.472]]}, "structure_after_r2SCAN": {"cell_angstrom": [10.5, 10.5, 29.0], "elements": "Si O Si O O O O O O Si O O O O Si Si O Si O Si O O O O Si O Si Si O O Si O O Si Si Si O O O Si O Si O O O Si Si Si Si O O O O O O O O O O O Si Si O O Si O O Si O O O O Hf O O O O O O O O O O O Hf Hf Hf O Hf O O O O O Hf Hf O O Hf O Hf O O O Hf O O O O Hf Hf O O Hf O O O O Hf Hf O O Hf Hf O O Hf O O Hf O O O Hf Hf O O O Hf O Hf O Hf O O O Pm O O Pm Sn Pm Pm O O O O Pm O Pm O O O O Sn", "tags": "111010101100101011100001100001100000100110101101111001101110001000011100111121222112111212221112212122221211222122212111211211122111122112212222111111111111111111111", "positions_angstrom": [[4.154, 9.769, 11.455], [10.295, 1.011, 10.17], [2.182, 8.011, 13.08], [9.895, 1.526, 6.061], [8.452, 6.894, 14.198], [2.95, 8.216, 5.338], [9.977, 2.21, 15.09], [3.954, 6.67, 8.763], [8.412, 0.481, 16.383], [9.841, 1.288, 11.732], [7.539, 0.433, 5.292], [5.524, 9.154, 5.263], [1.237, 9.115, 13.721], [8.316, 4.594, 7.704], [6.834, 8.831, 10.626], [4.426, 3.384, 8.586], [3.15, 3.168, 12.497], [7.234, 4.496, 8.85], [1.947, 2.427, 10.307], [0.412, 2.685, 6.603], [1.203, 8.597, 7.25], [1.874, 0.763, 8.228], [1.94, 2.366, 6.187], [7.414, 5.882, 9.668], [8.174, 6.188, 11.055], [10.326, 4.081, 6.039], [7.068, 9.426, 5.734], [8.041, 10.284, 8.333], [0.317, 2.795, 8.232], [3.664, 9.019, 10.094], [3.356, 2.368, 11.154], [9.375, 7.399, 7.284], [2.1, 6.208, 6.833], [9.219, 7.242, 5.666], [4.06, 9.236, 5.993], [2.875, 1.327, 7.038], [9.331, 2.883, 11.832], [3.12, 4.274, 8.258], [8.546, 5.795, 5.341], [7.479, 8.07, 14.86], [3.516, 8.912, 12.673], [1.636, 7.568, 6.06], [7.68, 7.697, 11.435], [5.764, 4.244, 8.233], [7.657, 3.329, 9.865], [7.781, 3.291, 11.465], [8.265, 1.59, 6.169], [4.456, 8.179, 8.957], [0.63, 6.871, 10.474], [4.481, 2.998, 10.148], [5.962, 8.091, 9.501], [0.289, 7.352, 5.134], [3.415, 0.221, 5.994], [1.52, 7.253, 11.781], [0.066, 8.124, 9.606], [9.588, 9.929, 7.997], [7.591, 9.532, 14.152], [6.637, 2.339, 12.007], [7.719, 9.96, 9.87], [7.849, 1.303, 7.748], [10.303, 8.498, 8.047], [2.657, 5.803, 8.307], [1.504, 5.966, 9.455], [7.112, 9.356, 7.366], [8.732, 4.411, 6.16], [4.313, 8.902, 7.544], [8.168, 8.371, 5.132], [0.968, 1.704, 9.254], [3.709, 0.79, 11.386], [9.794, 6.087, 11.012], [4.19, 2.051, 7.684], [7.878, 3.098, 5.668], [4.701, 9.564, 18.316], [8.292, 4.641, 16.016], [1.102, 5.639, 19.945], [4.33, 7.94, 19.438], [1.117, 3.899, 23.573], [4.546, 0.222, 19.955], [4.619, 3.9, 23.573], [1.118, 9.149, 23.574], [9.87, 1.49, 21.564], [4.675, 2.669, 19.403], [4.998, 0.484, 14.009], [8.119, 9.148, 23.573], [7.992, 9.702, 17.864], [8.277, 2.449, 16.124], [6.133, 6.789, 19.487], [4.62, 9.148, 23.573], [2.852, 6.534, 19.375], [6.369, 9.466, 21.754], [6.367, 1.492, 21.564], [9.87, 9.465, 21.753], [8.637, 0.437, 12.41], [6.185, 0.388, 17.891], [0.979, 2.787, 16.663], [2.868, 7.998, 23.144], [4.615, 6.708, 23.511], [8.139, 5.97, 19.884], [9.87, 2.748, 23.146], [1.173, 2.824, 19.738], [4.619, 5.333, 22.043], [8.121, 3.899, 23.574], [8.121, 6.707, 23.514], [4.62, 1.458, 23.52], [10.129, 7.016, 19.512], [2.868, 4.217, 21.755], [4.145, 8.716, 16.409], [9.612, 8.835, 18.736], [9.87, 4.212, 21.751], [6.369, 2.748, 23.147], [9.87, 7.997, 23.145], [8.183, 0.44, 19.663], [1.119, 6.706, 23.518], [4.62, 0.086, 22.048], [2.863, 6.744, 21.56], [4.576, 5.432, 19.868], [1.12, 1.458, 23.519], [2.911, 0.067, 17.866], [8.188, 4.609, 18.246], [1.004, 9.685, 18.064], [2.871, 1.496, 21.565], [7.125, 2.493, 14.532], [9.995, 1.921, 19.479], [2.869, 2.75, 23.148], [1.102, 0.258, 19.935], [3.296, 6.114, 17.419], [2.828, 1.676, 19.394], [6.37, 4.216, 21.755], [6.37, 6.741, 21.562], [6.502, 1.804, 19.391], [0.256, 1.034, 17.676], [2.715, 2.861, 17.647], [8.159, 3.11, 19.751], [8.12, 0.083, 22.046], [1.118, 5.335, 22.044], [1.967, 1.721, 15.195], [7.672, 4.906, 12.022], [8.119, 1.457, 23.516], [1.12, 0.085, 22.047], [6.019, 7.31, 14.798], [8.121, 5.332, 22.044], [9.872, 6.741, 21.562], [6.369, 7.998, 23.143], [2.87, 9.469, 21.756], [6.568, 8.471, 18.544], [8.164, 8.242, 16.328], [6.842, 5.023, 14.392], [0.897, 4.49, 15.51], [0.577, 1.145, 12.728], [10.143, 6.49, 15.779], [4.146, 6.852, 15.687], [3.187, -0.154, 14.972], [9.995, -0.117, 14.637], [9.735, 5.994, 17.878], [2.721, 6.981, 14.225], [0.568, 8.972, 16.26], [6.438, 5.642, 17.917], [1.2, 3.174, 13.572], [9.651, 3.189, 17.699], [4.643, 4.109, 17.605], [1.471, 7.954, 19.022], [6.824, 2.985, 17.614], [4.824, 5.006, 15.388], [5.807, 9.659, 11.599], [6.783, 0.831, 13.366]]}, "notes_on_the_results": {"known_limit": "Where our DFT code holds a lanthanide's 4f shell in the core, it uses pslibrary's PAW files with an added f projector. That projector was set by agreement with VASP, so a repeat in VASP isn't wholly independent. "}, "run_times": ["melt and quench of 2 cells with the learned potential PET-MAD, 64 runs (165 atoms): 2,199 to 6,314 s each on 4 vCPUs (AMD EPYC, Intel Xeon).", "r²SCAN relaxation in our DFT code, 126 runs (165 atoms): 157 to 1,215 s each on 16 vCPUs (AMD EPYC, Intel Xeon).", "HSE06 single point in our DFT code, 4 runs (165 atoms): 413 to 1,012 s each on 16 vCPUs (AMD EPYC, Intel Xeon)."]}